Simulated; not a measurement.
{"formula": "HfSiO4", "space_group": "I4_1/amd", "property": "vacancy", "of": {"defect": "O vacancy", "charge": 0}, "method": {"name": "r²SCAN supercell, relaxed in a fixed cell", "program": "dft", "known_error": "In 25 pure metals the vacancy's energy was 0.3 eV from the measured one on average and up to 1.1 eV off, and O's in twelve oxides 0.8 eV and up to 1.9; no alloy or metallic compound was checked, and of magnetic compounds only two oxides, whose O vacancies were 0.3 and 0.9 eV too high."}, "notes": ["It is in a supercell of 96 atoms that repeats every 11.1 Å.", "In the compound the chemical potential of O is at most its element's, and wherever it is lower, the vacancy costs less by as much.", "Only the neutral defect was calculated, though in a crystal with a gap a charged one may cost less.", "The values leave out spin–orbit coupling.", "The remaining notes are on the crystal's structure and ground state.", "The gap in r²SCAN is typically 20 to 30% too narrow, by our tests."], "values": {"formation_energy_with_its_atom_put_in_its_element_eV": 6.19, "the_same_with_no_atom_moved_eV": 6.58, "element_as": "O₂ molecules", "change_of_net_moment_muB": 0.0}, "structure": {"origin_choice": 2, "cell": {"a": 6.582, "c": 5.971}, "sites": [["Hf", "4a", 0, 0.75, 0.125], ["Si", "4b", 0, 0.25, 0.375], ["O", "16h", 0, 0.0654, 0.1949]], "relaxed_in": "r²SCAN", "starting_structure": "a measured one from the Crystallography Open Database"}, "ground_state": {"method": "r²SCAN", "program": "dft", "energy_above_hull_meV_per_atom": 0, "magnetic_order": "none"}, "notes_on_the_results": {"notes": ["Relaxing moves the nearest atom, Si, by 0.23 Å inwards.", "The crystal's gap in r²SCAN is 6.00 eV, and the vacancy leaves 2.0 electrons in it, about 1.7 eV above the valence band. Its empty levels lie down to about 0.3 eV under the conduction band.", "A learned potential (PET-OMat) gave DFT its first guess, and found no other low minimum by pushing the atoms around this vacancy."]}, "run_times": {"this_property": ["The learned potential PET-OMat, relaxations of a supercell with a vacancy (95 atoms, 1 defect position): 94 s on 16 vCPUs (AMD EPYC).", "r²SCAN relaxation in a fixed cell, 2 runs (2×2×2 k-mesh): 1.9 min (95 atoms, 6 steps) and 2.3 min (96 atoms, 4 steps) on 16 vCPUs (AMD EPYC).", "r²SCAN single point, 4 runs (95 atoms): from 18 s (2×2×2 k-mesh) to 3.8 min (2×2×2 k-mesh, spin-polarised) on 16 vCPUs (AMD EPYC), summing to 8.1 min.", "r²SCAN single point, 2 runs (12 atoms): 4 s (6×6×6 k-mesh) and 5 s (4×4×4 k-mesh) on 4 vCPUs (AMD EPYC).", "Together these used 3.7 vCPU-hours.", "Its runs, timed or not, include those on the perfect crystal, but not any shared ones behind its element's energy."]}}